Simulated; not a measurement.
{"formula": "Li2SO4·H2O", "space_group": "P2_1", "property": "an insulator's quasiparticle gap, as photoemission measures it", "method": {"name": "G₀W₀, starting from the crystal as relaxed in r²SCAN", "program": "dft", "settings": {"start": "r²SCAN"}, "as_run": ["G₀W₀ from r²SCAN, by the DFT code, on the structure that r²SCAN relaxed in the DFT code, with the screening's full dependence on frequency and without spin–orbit coupling or phonons."], "by_quantity": ["band gap, least direct gap: G₀W₀ from r²SCAN"], "in_general": "One step of many-body perturbation theory corrects a starting functional's band edges for screened exchange and correlation. Excitons, phonons and spin–orbit coupling, which usually lower absorption edges, are left out. Started from r²SCAN it averaged 0.1 eV above 24 simple solids' measured gaps, and started from HSE06 0.3, scattering by 0.2. From r²SCAN, shallow filled d levels left gaps too narrow, by 1.4 eV in CuCl and 0.5 in ZnO, probably partly because our basis is incomplete. The DFT code calculates the quasiparticle levels. Our own scripts extrapolate them in plane waves and k-points, interpolate the corrections onto the crystal's denser bands, and for heavy atoms may estimate spin–orbit coupling from its effect in r²SCAN.", "caveats": ["Leaving out phonons usually makes such a gap too wide, but G₀W₀ itself can fall short here, and the two errors then partly cancel: against measured gaps with the phonons' narrowing removed, G₀W₀ from r²SCAN was 0.3 eV too narrow in MgO and 0.9 in LiF."]}, "notes": ["G₀W₀ from r²SCAN, by the DFT code, on the structure that r²SCAN relaxed in the DFT code, with the screening's full dependence on frequency and without spin–orbit coupling or phonons.", "Leaving out phonons usually makes such a gap too wide, but G₀W₀ itself can fall short here, and the two errors then partly cancel: against measured gaps with the phonons' narrowing removed, G₀W₀ from r²SCAN was 0.3 eV too narrow in MgO and 0.9 in LiF."], "caution": "Some of these results are doubtful; see the notes after them.", "values": {"band_gap_by_G₀W₀_from_r²SCAN_in_eV": 9.8, "least_direct_gap_by_G₀W₀_from_r²SCAN_in_eV": 9.8, "excess_of_the_least_direct_gap_over_the_band_gap_by_G₀W₀_from_r²SCAN_in_eV": 0}, "structure": {"cell": {"a": 5.457, "b": 4.822, "c": 8.134, "beta": 107.04}, "sites": [["Li", "2a", 0.0593, 0, 0.3953], ["Li", "2a", 0.1958, 0.51, 0.0067], ["H", "2a", 0.4714, 0.8897, 0.3152], ["H", "2a", 0.4926, 0.633, 0.5489], ["S", "2a", 0.2088, 0.0125, 0.7918], ["O", "2a", 0.0649, 0.1243, 0.6209], ["O", "2a", 0.1025, 0.1336, 0.9241], ["O", "2a", 0.1759, 0.707, 0.7899], ["O", "2a", 0.4136, 0.9631, 0.4088], ["O", "2a", 0.481, 0.0868, 0.8289]], "relaxed_in": "r²SCAN", "starting_structure": "a measured one from the Crystallography Open Database"}, "notes_on_the_results": {"notes": ["Band gap by G₀W₀: 9.80 eV, direct, at Γ. Other k-points, in another valley or along a flat band, lie so near an edge in energy that whether the gap is direct is too close to tell. Taken at face value, the valence band is 0.01 eV lower at the zone-boundary point k = (0, 0.5, 0) than at Γ. Here k is in the reciprocal axes of the conventional cell.", "In r²SCAN, G₀W₀'s two edge states lie 6.48 eV apart. With bare exact exchange in place of r²SCAN's exchange and correlation they would lie 16.1 eV apart, so screening takes back 6.3 eV. The quasiparticles' weights Z are 0.82 at the top and 0.89 at the bottom.", "Convergence: 32 k-points, with the screening and the empty bands cut off at 100 eV, give an unconverged 9.11 eV. Extrapolating the mesh, from 16 and 32 points, changes that by −0.01 eV. Extrapolating the basis, by runs with harder PAW files and cutoffs of up to 260 eV on a coarser mesh, and by a remainder that is fitted to higher cutoffs in small cells, changes it by +0.70 eV. The numerical error is about ±0.10 eV, mostly from the basis."], "on_the_method": {"caveats": ["The numerical error is about ±0.10 eV, mostly from the basis."], "uncertainty_of_the_calculation": {"band gap": "0.1 eV"}}}, "run_times": {"this_calculation": ["G₀W₀@r²SCAN quasiparticle energies with their ground state, 4 runs (20 atoms): from 7 s (4 k-points, 509 bands, 100 eV screening cutoff) to 26 s (4 k-points, 1,029 bands, 165 eV screening cutoff) on 4 vCPUs (AMD EPYC), summing to 70 s.", "G₀W₀@r²SCAN quasiparticle energies with their ground state, 2 runs (20 atoms): 20 s (32 k-points, 509 bands, 100 eV screening cutoff) and 40 s (4 k-points, 1,992 bands, 260 eV screening cutoff) on 16 vCPUs (AMD EPYC).", "r²SCAN single point with band energies (20 atoms, 48 k-points, bands at 10 k-points): 6 s on 4 vCPUs (AMD EPYC).", "Together these used 21 vCPU-minutes."]}}